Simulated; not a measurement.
{"formula": "Cd5SeS4", "space_group": "R3m", "property": "point defect", "of": {"defect": "Se vacancy"}, "method": {"name": "r²SCAN+rVV10 supercell at one k-point, searched from several starting structures in PBEsol, corrected for its size, and set against HSE06's band edges", "program": "VASP 6.6.1, with our DFT code for the band edges and the permittivity, and pydefect 0.10.1 for the correction", "known_error": "Seven anion vacancies' levels were 0.6 eV from measured ones on average; formation energies were 0.5 eV off for Schottky and Frenkel pairs, nearly all in halides, and a like calculation of neutral oxygen vacancies was 0.8 eV off."}, "notes": ["Charges from +2 to 0 were calculated, in a supercell of 70 atoms whose images lie 11.0 Å apart. There, at one k-point, VASP relaxed seven defect structures with PBEsol, and then, with r²SCAN+rVV10, the best at each charge that the defect held. A relaxation stops, often at its first step in the second functional, once it is predicted to gain under 4 meV more in the first or 8 meV in the second, and that gain is counted. One that runs out of steps may have up to 50 meV left. The size correction (after Kumagai and Oba) uses a static permittivity of 9.1 to 9.2 by axis.", "The remaining notes are on the crystal's structure and ground state.", "The gap in r²SCAN+rVV10 is typically 20 to 30% too narrow, by our tests."], "caution": "Some of these results are doubtful; see the notes after them.", "structure": {"cell": {"a": 4.171, "c": 51.133}, "sites": [["Cd", "3a", 0, 0, 0], ["Cd", "3a", 0, 0, 0.1965], ["Cd", "3a", 0, 0, 0.3987], ["Cd", "3a", 0, 0, 0.5955], ["Cd", "3a", 0, 0, 0.7976], ["Se", "3a", 0, 0, 0.6471], ["S", "3a", 0, 0, 0.0494], ["S", "3a", 0, 0, 0.2461], ["S", "3a", 0, 0, 0.4483], ["S", "3a", 0, 0, 0.8472]], "relaxed_in": "r²SCAN+rVV10", "starting_structure": "a calculated one from the Alexandria database"}, "values": {"host_band_gap_eV": 1.71, "stable_charges": [2, 0], "further_charges_may_be_stable": true, "transition_levels": [{"charges": "+2/0", "above_valence_band_eV": 0.61, "below_conduction_band_eV": 1.1}], "formation_energy_with_fermi_level_at_valence_band_top_eV": {"+2": -0.39, "+1": 0.69, "0": 0.84}, "formation_energy_with_fermi_level_in_mid_gap_eV": 0.84, "growth_for_these_energies": {"favours_the_defect": "most", "chemical_potentials_from_elements_at_0_K_eV": {"Se": -1.45}, "in_equilibrium_with": ["the phases into which the crystal would decompose, in its place", "elemental Cd", "solid CdS from the Materials Project"]}, "opposite_growth": {"chemical_potentials_from_elements_at_0_K_eV": {"Se": 0.0}, "in_equilibrium_with": ["the phases into which the crystal would decompose, in its place", "elemental Se"], "adds_to_formation_energy_eV": 1.45}, "capture_of_a_carrier": {"charge_before": 1, "captures": "hole", "zero_phonon_line_eV": 1.08, "relaxation_energy_eV": 1.24, "mean_phonon_energy_meV": 9, "huang_rhys_factor": 130.9, "classical_barrier_to_nonradiative_capture_eV": 0.0, "emission_peak_if_radiative_eV": null, "emission_width_at_300_K_eV": null}}, "ground_state": {"method": "r²SCAN+rVV10", "program": "our DFT code", "energy_above_hull_meV_per_atom": 7, "magnetic_order": "none"}, "notes_on_the_results": {"notes": ["Aligned by the mean electrostatic potential, HSE06's valence-band top lies 0.30 eV below r²SCAN+rVV10's, and its conduction-band bottom 0.26 eV above r²SCAN+rVV10's, whose gap is 1.15 eV with the supercell's settings. Unless it is said below, a deep level stays put while those edges move, so its depth changes by that edge's shift.", "The level (+2/0) takes more than one electron at once (negative U), and there the charge +1 lies 0.47 eV higher.", "At a charge of +2, its 4 nearest Cd (at first 2.61 to 2.64 Å away) move about 0.55 Å outwards. At a charge of 0, its 4 nearest Cd (at first 2.61 to 2.64 Å away) move by up to 0.4 Å outwards and 0.7 Å inwards.", "These energies put the crystal 7 meV per atom above its competing phases, which is within the functional's error, so the chemical potentials are those at which those phases coexist.", "At a charge of +1 the defect can capture a hole from the valence-band top, which frees 1.08 eV. The atoms then move, by 15.5 amu^½ Å in mass-weighted distance, and give 1.24 eV to phonons, which is more than that, so it gives off no light. Of that relaxation, 0.11 eV is the correction for the cell's size, mostly for the ions' polarisation beyond it. The motion and its forces are only those within the cell. By the forces that set off that motion, the phonons' mean energy is 9 meV, and so the Huang–Rhys factor is 131. The two states' parabolas cross 0.00 eV up, which is the classical barrier to capture without light. Any error in HSE06's gap passes into these energies. This capture is at the level (+2/+1), 1.08 eV above the valence-band top and 0.63 eV below the conduction-band bottom. That isn't among the levels above, since the state at a charge of +1 misses being stable by 0.47 eV where it comes nearest. In that state, with one unpaired electron and 46% of the atoms' spin on two Cd and one Se, its 4 nearest Cd (at first 2.61 to 2.64 Å away) move by up to 0.5 Å outwards and 0.4 Å inwards. Stiff modes rule the phonons' mean energy, so the Huang–Rhys factor is a lower bound. In our tests in GaN, this method's emission peaks were 0.15 to 0.9 eV too low.", "No run was made at a negative charge, since the search stops where PBEsol shows no level of the defect's own for more electrons, so such a state isn't ruled out.", "With the Fermi level less than 0.20 eV above the valence-band top its energy is below zero, so it would form until it had pushed the Fermi level back."]}, "run_times": {"this_property": ["Our DFT code, r²SCAN single point, 2 runs (10 atoms): 5 s (49 k-points) and 12 s (196 k-points) on 4 vCPUs (Intel Xeon).", "Our DFT code, r²SCAN single point with band energies, 3 runs (10 atoms): from 11 s (100 k-points, bands at 4 k-points) to 26 s (49 k-points, bands at 3 k-points) on 4 vCPUs (Intel Xeon), summing to 53 s.", "Our DFT code, HSE06 single point (10 atoms, 100 k-points): 60 s on 16 vCPUs (Intel Xeon).", "Our DFT code, r²SCAN DFPT Γ-point phonons, permittivity and Born charges with their ground state (10 atoms, 121 k-points, 864-point k-mesh for the field's response in a reduced basis): 24 min on 16 vCPUs (Intel Xeon).", "pydefect, finite-size charge corrections, 8 runs: 2 to 3 s each on 4 vCPUs, summing to 19 s.", "Its runs, timed or not, include those on the perfect crystal, and any on an element, but not those behind its hull of competing phases."]}}